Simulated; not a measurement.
{"formula": "TaRu3", "space_group": "Imm2", "property": "plasma frequency and Fermi velocity", "method": {"name": "r²SCAN", "program": "The DFT code and BoltzTraP2 26.3.1", "known_error": "In our tests on 28 metals, its plasma frequencies missed the measured ones by 13% in the median and were mostly too high, most of all in the magnets Fe and FeSn, at 1.7 and 2.6 times the measured."}, "notes": ["BoltzTraP2 interpolated the bands from 560 irreducible k-points. The sums over the Fermi surface are at 300 K, without spin–orbit coupling. The plasma frequency is Drude's, unscreened. All electrons are taken to have one mean free path λ, which isn't calculated. Correlations that make electrons heavier are left out."], "caution": "The crystal's structure or ground state is in some doubt; see the notes after the results.", "structure": {"cell": {"a": 2.786, "b": 8.773, "c": 4.751}, "sites": [["Ta", "2a", 0, 0, 0], ["Ru", "2b", 0, 0.5, 0.0051], ["Ru", "4d", 0, 0.2473, 0.6739]], "relaxed_in": "r²SCAN", "starting_structure": "a calculated one from the Alexandria database"}, "values": {"plasma_frequency_eV": 5.77, "rms_fermi_velocity_1e5_m_per_s": 5.58, "resistivity_times_mean_free_path_1e-16_ohm_m2": 8.71, "lowest_plasma_frequency_eV": 4.07, "highest_plasma_frequency_eV": 7.14, "resistivity_times_mean_free_path_along_best_axis_1e-16_ohm_m2": 5.84, "resistivity_times_mean_free_path_along_worst_axis_1e-16_ohm_m2": 16.6}, "ground_state": {"method": "r²SCAN", "program": "dft", "energy_above_hull_meV_per_atom": 103, "magnetic_order": "none"}, "notes_on_the_results": {"notes": ["The plasma frequency is 7.14 eV along a, 5.69 along c and 4.07 along b, with a root mean square of 5.77. On their own k-mesh, these sums have 0.59 states per eV and atom at the Fermi level.", "The resistivity times λ is 5.84 × 10⁻¹⁶ Ω m² along a, 8.83 along c and 16.6 along b, with a harmonic mean of 8.71.", "The remaining notes are on the crystal's structure and ground state.", "Another structure of this formula, one from the Materials Project in space group Pm-3m, lies 38 meV per atom below the crystal."]}, "run_times": {"this_property": ["r²SCAN single point with band energies, 3 runs (4 atoms, 768 k-points): from 18 s (bands at 221 k-points) to 24 s (bands at 560 k-points) on 4 vCPUs (AMD EPYC), summing to 64 s.", "BoltzTraP2, band interpolation and Boltzmann transport, 2 runs (4 atoms, 7 bands): 14 s (560 irreducible k-points) and 17 s (221 irreducible k-points) on 4 vCPUs (Intel Xeon).", "Together these used 6.3 vCPU-minutes."]}}